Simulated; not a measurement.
{"formula": "LuI3", "space_group": "R-3", "property": "relaxed structure and formation energy", "method": {"name": "r²SCAN+rVV10", "program": "our DFT code", "known_error": "On layered crystals in our tests, it missed measured formation enthalpies by 0.08 eV per atom and volumes by 1.9% on average. Its competing phases and elements may have used any of our builds. Put on one zero, their energies agreed within 0.13 meV per atom in nine of ten, but about one magnetic run in fifty ended in another state."}, "notes": ["A learned potential took the relaxation's first steps, and DFT finished it. No distortion of lower symmetry was looked for, except any that an order of spins or orbitals brings, so the crystal may be unstable against one.", "The values with spin–orbit coupling rest on a further run, with no atom moved. All the others leave it out. In our tests on six compounds, our DFT code and VASP differed by 0.01 eV per atom on average in the coupling's effect on the formation energy.", "The hull is built from a list of measured and predicted phases of these elements, in the same method. Most of those were relaxed by a learned potential and then loosely by DFT, which in a few left the potential's cell as it was.", "The formation energy is relative to hcp Lu (ferromagnetic in r²SCAN+rVV10, unlike the real metal; the moments lower that metal by about 25 meV per Lu atom) and solid I₂.", "The gap of a halide in r²SCAN+rVV10 is typically 25 to 35% too narrow, by our tests.", "With spin–orbit coupling a gap in r²SCAN+rVV10 is usually too narrow, so it needn't be nearer the real one than the gap without."], "caution": "Some of these results are doubtful; see the notes after them.", "structure": {"cell": {"a": 7.357, "c": 20.705}, "sites": [["Lu", "6c", 0, 0, 0.1664], ["I", "18f", 0.0008, 0.3433, 0.4168]], "relaxed_in": "r²SCAN+rVV10", "before_relaxation": {"source": "a calculated one from the Alexandria database", "space_group": "R-3", "cell": {"a": 7.534, "c": 22.749}, "sites": [["Lu", "6c", 0, 0, 0.1666], ["I", "18f", 0.0003, 0.3559, 0.4234]]}}, "values": {"formation_energy_eV_per_atom": -1.539, "energy_above_hull_meV_per_atom": 0, "cohesive_energy_eV_per_atom": 3.78, "band_gap_eV": 3.29, "gap_is_direct": false, "least_direct_gap_eV": 3.53, "density_g_per_cm3": 5.7, "volume_Å3_per_atom": 40.44, "magnetic_order": "none", "formation_energy_with_spin_orbit_eV_per_atom": -1.519, "band_gap_with_spin_orbit_eV": 2.95, "least_direct_gap_with_spin_orbit_eV": 3.35, "dimensions_of_bonding": 2, "is_polar": false, "nearest_neighbours_Å": {"Lu–I": 2.97}, "neighbours": {"Lu": "6 I at 2.97 Å [LuI₆ octahedron]", "I": "2 Lu at 2.97 Å (91° apart)"}, "lowest_mixture_of_other_formulas": [{"formula": "Lu2I5", "space_group": "P2_1/m", "share_of_atoms": 0.875, "formation_energy_eV_per_atom": -1.381, "structure_is_by_analogy": true}, {"formula": "I2", "share_of_atoms": 0.125}], "energy_above_that_mixture_meV_per_atom": -331}, "measured": ["Measured: band gap 4.2 eV.", "Measured: density 5.68 g/cm³.", "Measured: density 5.6 g/cm³ (BiI3 type, single crystal).", "Measured: formation enthalpy -556.5 kJ/mol, or -1.4419 eV/atom (298 K).", "Measured: formation enthalpy -548 kJ/mol (298 K).", "Measured: formation enthalpy -1.44 eV/atom (298 K)."], "notes_on_the_results": {"notes": ["Through its 6 I, Lu shares edges with 3 Lu.", "The strongest bonds, judged by their lengths, form layers, and the shortest contact between those is I–I at 4.22 Å.", "Learned potentials relaxed some other structures of this formula and put them higher, and DFT didn't calculate them, so one may still be lower.", "No moments survive from a start with parallel spins.", "The band gap is indirect, from Γ to a point near k = (0.5, −0.49, 0.12). The least direct gap lies at the zone-boundary point k = (0.5, 0, 0.5). Here k is in the reciprocal axes of the conventional cell."]}, "run_times": {"relaxation_and_ground_state": ["The learned potential PET-MAD, first guess at the structure, which DFT may not use (8 atoms): 10 s on 4 vCPUs (AMD EPYC).", "Our DFT code, r²SCAN+rVV10 single point, 2 runs (8 atoms): 11 s (25 k-points) and 20 s (3×3×3 k-mesh, spin-polarised) on 4 vCPUs (Intel Xeon).", "Our DFT code, r²SCAN+rVV10 relaxation (8 atoms, 3×3×3 k-mesh, 7 steps): 29 s on 4 vCPUs (Intel Xeon).", "Our DFT code, r²SCAN+rVV10 relaxation (8 atoms, 5×5×5 k-mesh, 2 steps): 6 s on 16 vCPUs (Intel Xeon).", "Our DFT code, r²SCAN+rVV10 single point with band energies, 3 runs (8 atoms, 3×3×3 k-mesh): from 10 s (bands at 15 k-points) to 22 s (bands at 51 k-points) on 4 vCPUs (Intel Xeon), summing to 43 s.", "Our DFT code, r²SCAN+rVV10 single point with band energies (8 atoms, 3×3×3 k-mesh, bands at 63 k-points): 7 s on 16 vCPUs (Intel Xeon).", "Our DFT code, r²SCAN+rVV10+SOC single point with band energies, 2 runs (8 atoms, 25 k-points): 5 s (bands at 9 k-points) and 13 s (with a search for the band edges over many further k-points) on 16 vCPUs.", "Together these used 16 vCPU-minutes."]}}